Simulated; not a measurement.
{"formula": "As2Se3", "space_group": "C2/m", "property": "a dopant's or impurity's charge states, levels and formation energy", "of": {"defect": "interstitial H"}, "series": ["Guests between the atoms in As2Se3 (C2/m)", "H between the atoms in different crystals"], "results": {"r²SCAN+rVV10": {"method": {"name": "r²SCAN+rVV10 supercell at one k-point, searched from several starting structures in PBEsol, corrected for its size, and set against HSE06's band edges, with the energies of the states that are stable or nearly so from a larger supercell of 100 atoms at four k-points", "program": "VASP 6.6.1 for the supercells and the alignment of the band edges, and our DFT code for the host's permittivities, gap in HSE06 and competing phases, with our own scripts for the search, the relaxations and the size correction", "known_error": "As it's run here, this method wasn't tested against measurement for this sort of defect. For impurities of all sorts it missed our pass mark in Ge, since it lacked over a fifth of the levels and it often mistook the change from one guest to another: 29 levels were 24% of the gap off on average, and mostly too high. The tests of the method as it's run here weren't blind: the calculation, and our rules for which values count, were refined after results on those cases had been seen, though nothing was fitted to them. Formation energies were checked only for 8 interstitial 3d metals in Si, and were 0.43 eV (16%) from measured ones on average, and mostly too low.", "formation_energies": "They are VASP's, all shifted by under 0.01 eV, which is our DFT code's difference from it on single points at a charge of +1, each with its own elements. That is because VASP's PAW files here are lighter."}, "values": {"host_band_gap_in_HSE06_eV": 1.06, "stable_charges": [1, -1], "transition_levels": [{"charges": "+1/-1", "above_valence_band_eV": 0.65, "below_conduction_band_eV": 0.41}], "formation_energy_with_fermi_level_at_valence_band_top_eV": {"+1": 0.73, "0": 1.62, "-1": 2.03}, "formation_energy_with_fermi_level_in_mid_gap_eV": 1.26, "growth_for_these_energies": {"favours_the_defect": "most", "chemical_potentials_from_elements_at_0_K_eV": {"H": -0.71}, "in_equilibrium_with": ["H₂ gas at 1000 K and 1 bar"]}, "capture_of_a_carrier": {"check_of_the_relaxation_energy": {"method": "r²SCAN+rVV10 in VASP, on its own structures, corrected for each cell's size", "in_the_first_supercell_at_one_k_point_eV": 0.35, "in_100_atoms_with_four_k_points_eV": 0.32}, "charge_before": 0, "captures": "electron", "zero_phonon_line_eV": 0.66, "relaxation_energy_eV": 0.35, "mean_phonon_energy_meV": null, "huang_rhys_factor": null, "classical_barrier_to_nonradiative_capture_eV": 0.07, "emission_peak_if_radiative_eV": null, "emission_width_at_300_K_eV": null}}, "bader_charges": {"method": "Bader's partition of r²SCAN+rVV10's density in our DFT code, on VASP's structures and spins, in units of e. They are usually much smaller than formal charges.", "by_the_cell's_charge": {"+1": {"guest": -0.03, "nearest_neighbours": [{"element": "Se", "count": 1, "mean_charge": -0.13, "in_the_perfect_crystal": -0.37}]}, "−1": {"guest": -0.03, "nearest_neighbours": [{"element": "Se", "count": 1, "mean_charge": -0.23, "in_the_perfect_crystal": -0.42}]}}}, "second_code": {"method": "Our DFT code repeated the stable states in r²SCAN+rVV10 as single points on VASP's structures and spins, with its own PAW files and its own energies of the elements. It then searched each for a lower electronic state, with the spin free and the atoms held. The structures, the band edges, any change in a larger supercell and any hydrogen-like estimate are taken from the first calculation, so those aren't checked.", "levels_above_valence_band": {"(+1/−1)": {"VASP_eV": 0.65, "dft_eV": 0.65, "difference_as_percent_of_the_gap": 0.5}}, "formation_energy_from_the_elements_in_mid_gap": {"VASP_eV": 0.55, "dft_eV": 0.55, "difference_as_percent": -0.2}, "search_by_charge": {"+1": "It found no state more than 0.05 eV lower.", "−1": "It found no state more than 0.05 eV lower."}}}, "HSE06": {"method": {"name": "HSE06 supercell at one k-point, with the atoms relaxed from where r²SCAN+rVV10 left them after a search in PBEsol, and corrected for its size, with r²SCAN+rVV10's changes of energy in a larger supercell of 100 atoms at four k-points", "program": "Our DFT code, after the semilocal runs in VASP 6.6.1, with our own scripts for the search, the relaxations and the size correction", "known_error": "As it's run here, this method wasn't tested against measurement for this sort of defect. For impurities of all sorts it missed our pass mark in Ge, since it lacked over a fifth of the levels and it often mistook the change from one guest to another: 30 levels were 24% of the gap off on average, and mostly too high. The tests of the method as it's run here weren't blind: the calculation, and our rules for which values count, were refined after results on those cases had been seen, though nothing was fitted to them."}, "values": {"host_band_gap_eV": 1.02, "stable_charges": [1, -1], "transition_levels": [{"charges": "+1/-1", "above_valence_band_eV": 0.74, "below_conduction_band_eV": 0.28}]}}, "DD-RSH-CAM": {"method": {"name": "DD-RSH-CAM supercell at one k-point, with the atoms relaxed from where r²SCAN+rVV10 left them after a search in PBEsol, and corrected for its size, with r²SCAN+rVV10's changes of energy in a larger supercell of 100 atoms at four k-points", "program": "Our DFT code, after the semilocal runs in VASP 6.6.1, with our own scripts for the search, the relaxations and the size correction", "known_error": "As it's run here, this method wasn't tested against measurement for this sort of defect. For impurities of all sorts it missed our pass mark in Ge, since it lacked over a fifth of the levels and it often mistook the change from one guest to another: 30 levels were 23% of the gap off on average, and mostly too high. The tests of the method as it's run here weren't blind: the calculation, and our rules for which values count, were refined after results on those cases had been seen, though nothing was fitted to them."}, "values": {"host_band_gap_eV": 0.94, "stable_charges": [1, -1], "transition_levels": [{"charges": "+1/-1", "above_valence_band_eV": 0.66, "below_conduction_band_eV": 0.27}]}}}, "agreement": "The functionals r²SCAN+rVV10, HSE06 and DD-RSH-CAM agree that this defect can turn positive (a donor level) or negative (an acceptor level), and that it is stable at a charge of +1 and −1. A level counts here however deep it is, and needn't dope the crystal. The one level that can be compared is (+1/−1): r²SCAN+rVV10, HSE06 and DD-RSH-CAM put it 61%, 73% and 70% of the way up their gaps, and differ by 12% of the gap. These results aren't independent: the hybrids start from r²SCAN+rVV10's structures and spins, or from each other's, and try no other charge, and r²SCAN+rVV10 takes HSE06's band edges.", "formation_energy_from_the_elements_in_mid_gap": {"about": "The guest comes from its element at 0 K, and any atom that it replaces returns to its own, so no compound limits their chemical potentials. The Fermi level is in the middle of HSE06's gap, and each method has its own lowest charge there. The elements have r²SCAN's structures and magnetic orders in each method, but for weak moments and moves worth under 0.05 eV, and any change that r²SCAN found in a larger supercell is added in each. Unless it's noted otherwise, the r²SCAN and rev-vdW-DF2 values are VASP's, shifted by our DFT code's difference from it on single points in r²SCAN. The HSE06 value comes from the same code and supercells as its levels, with no dispersion forces. The rev-vdW-DF2 value comes from single points in VASP on r²SCAN's structures and spins, at each charge within 0.5 eV of the lowest in r²SCAN. HSE06's and rev-vdW-DF2's formation energies haven't been checked against measurements.", "r²SCAN+rVV10": {"program": "VASP, shifted towards our DFT code", "charge": 1, "energy_eV": 0.55}, "HSE06": {"program": "our DFT code", "charge": 1, "energy_eV": 0.41, "by_charge_with_fermi_level_at_valence_band_top_eV": {"+1": -0.1, "−1": 1.37}}, "rev-vdW-DF2": {"program": "VASP, shifted towards our DFT code", "charge": 1, "energy_eV": 0.58}, "agreement": {"on_the_sign": "they agree", "spread_eV": 0.17, "spread_as_percent_of_the_mean_size": 33}}, "explaining_quantities": {"about": "These are for the first supercell, and the charges that came out stable, except those whose energy is only an estimate. Each functional relaxes from the last one's structure, and stops once it's predicted to gain under 8 meV more (16 in r²SCAN, after its first step), so distances may be a few hundredths of an Å off its own minimum, or still the last one's. One k-point can split bonds that should be equal, by as much as 6% for a soft centre in a narrow gap, and so a splitting of that size doesn't show a real distortion. A guest's move off its site may be false too. Orbitals are Kohn–Sham ones at the supercell's one k-point, which misses the band edges, and count from that functional's own valence-band top with no correction for the cell's charge, so they aren't transition levels. The nearest atoms needn't all be bonded.", "host_band_edges_on_r²SCAN+rVV10's_structure_with_the_mean_potentials_aligned": {"r²SCAN+rVV10": {"valence_band_top_eV": 0.0, "conduction_band_bottom_eV": 0.74}, "HSE06": {"valence_band_top_eV": -0.15, "conduction_band_bottom_eV": 0.91}}, "host_static_permittivity_in_r²SCAN_principal_values": [13.2, 77.5, 100.7], "r²SCAN+rVV10": {"moments_and_shares": "within VASP's atomic spheres", "by_charge": {"+1": {"nearest_atoms_Å": {"Se": [1.49, 2.55, 2.74], "As": [2.76]}, "largest_move_of_a_host_atom_Å": 0.54, "the_cell's_moment_μB": 0, "highest_filled_orbital": {"eV": -0.14, "percent_on_the_guest": 0}, "lowest_empty_orbital": {"eV": 1.08, "percent_on_the_guest": 1}}, "-1": {"nearest_atoms_Å": {"Se": [1.48, 2.28, 3.11, 3.11]}, "largest_move_of_a_host_atom_Å": 0.69, "the_cell's_moment_μB": 0, "highest_filled_orbital": {"eV": 0.06, "percent_on_the_guest": 1}, "lowest_empty_orbital": {"eV": 1.0, "percent_on_the_guest": 0}}}}, "HSE06": {"moments_and_shares": "Hirshfeld's and Voronoi's, in our DFT code", "by_charge": {"+1": {"nearest_atoms_Å": {"Se": [1.47, 2.58, 2.79], "As": [2.79]}, "largest_move_of_a_host_atom_Å": 0.58, "the_cell's_moment_μB": 0, "highest_filled_orbital": {"eV": -0.17, "percent_on_the_guest": 0}, "lowest_empty_orbital": {"eV": 1.47, "percent_on_the_guest": 0}}, "-1": {"nearest_atoms_Å": {"Se": [1.5, 2.34, 3.09, 3.09]}, "largest_move_of_a_host_atom_Å": 0.7, "the_cell's_moment_μB": 0, "highest_filled_orbital": {"eV": -0.01, "percent_on_the_guest": 1}, "lowest_empty_orbital": {"eV": 1.34, "percent_on_the_guest": 0}}}}, "DD-RSH-CAM": {"moments_and_shares": "Hirshfeld's and Voronoi's, in our DFT code", "by_charge": {"+1": {"nearest_atoms_Å": {"Se": [1.46, 2.58, 2.79], "As": [2.79]}, "largest_move_of_a_host_atom_Å": 0.57, "the_cell's_moment_μB": 0, "highest_filled_orbital": {"eV": -0.16, "percent_on_the_guest": 0}, "lowest_empty_orbital": {"eV": 1.38, "percent_on_the_guest": 1}}, "-1": {"nearest_atoms_Å": {"Se": [1.48, 2.34, 3.1, 3.1]}, "largest_move_of_a_host_atom_Å": 0.7, "the_cell's_moment_μB": 0, "highest_filled_orbital": {"eV": 0.01, "percent_on_the_guest": 1}, "lowest_empty_orbital": {"eV": 1.27, "percent_on_the_guest": 0}}}}}, "structure": {"host": {"relaxed_in": "r²SCAN+rVV10", "relaxed_by": "our DFT code", "cell": {"a": 13.681, "b": 3.733, "c": 9.505, "beta": 94.74}, "sites": [["As", "4i", 0.1153, 0, 0.4327], ["As", "4i", 0.2954, 0, 0.8623], ["Se", "4i", 0.131, 0, 0.966], ["Se", "4i", 0.2728, 0, 0.3345], ["Se", "4i", 0.4666, 0, 0.7111]], "starting_structure": "a measured one from the Crystallography Open Database"}, "defect_in_r²SCAN+rVV10": {"supercell_vectors_Å": [[-0.808, 0.0, 9.471], [6.841, -9.333, 0.016], [6.841, 9.333, 0.016]], "the_16_nearest_atoms_from_the_guest_by_charge_Å": {"+1": [["Se", 0.03, 0.66, -1.34], ["Se", 1.96, -1.07, 1.24], ["Se", -1.77, -1.07, 1.8], ["As", -2.62, 0.85, 0.15], ["As", -1.1, -1.15, -2.6], ["Se", -0.16, -2.95, -1.21], ["Se", 1.88, 2.66, 1.19], ["Se", -1.7, 2.69, 1.77], ["Se", -3.34, -1.04, -1.72], ["As", -2.64, -2.91, 0.19], ["Se", 3.53, 0.83, -1.7], ["As", 2.81, 0.87, 2.87], ["Se", 0.35, 0.79, 4.24], ["As", -1.38, 3.04, -2.89], ["As", 4.32, -0.98, 0.2], ["As", 2.2, -1.03, -3.86]], "-1": [["Se", -1.42, 0.0, 0.41], ["Se", 2.28, 0.0, -0.06], ["Se", 0.04, -1.85, -2.5], ["Se", 0.04, 1.86, -2.5], ["As", -0.27, 1.86, 2.6], ["As", -0.27, -1.85, 2.61], ["As", -2.25, -1.83, -1.44], ["As", -2.25, 1.84, -1.44], ["As", 3.19, 1.89, 1.35], ["As", 3.2, -1.88, 1.35], ["Se", -1.53, -3.7, 0.47], ["Se", -1.53, 3.7, 0.48], ["Se", 0.72, 0.0, 3.98], ["As", -0.88, 0.0, -4.14], ["Se", 2.13, -3.71, 0.0], ["Se", 2.13, 3.72, 0.01]]}}}, "notes": {"on all the methods": ["Charges from +1 to −1 were calculated, in a supercell of 50 atoms whose images lie 9.5 Å apart. There, at one mean-value k-point, away from Γ, VASP relaxed 61 defect structures with PBEsol, and then, with r²SCAN+rVV10, the best at each charge that the defect held. A relaxation stops, often at its first step in the second functional, once it is predicted to gain under 4 meV more in the first or 8 meV in the second (16 after its first step), and that gain is counted. One that runs out of steps may have up to 50 meV left. The size correction (after Kumagai and Oba) uses a static permittivity of 13 to 101 by axis. Of the structures in PBEsol, 24 began from random places, at charges of +1 and −1. Where PBEsol left other forms near the best there, the lowest few were relaxed in r²SCAN+rVV10 too. Last, three in PBEsol began from the best structure of a nearby charge. That stage, with its finds carried to nearby charges, lowered the first supercell's own state by 0.08 eV at +1 and 0.26 eV at −1. Since the first supercell's size can decide between close structures, two more of them, at charges of +1 and −1, were relaxed in r²SCAN+rVV10 in a larger one too. So were two that came of relaxing a winner's structure at a nearby charge in the first supercell, at charges of +1 and 0. For the charge 0 such a structure lies 0.23 eV (22% of HSE06's gap) below the earlier choice there, and 0.24 eV below it in the first supercell. It began from a structure that had won at −1, and takes the earlier one's place in both cells. For the charge −1 such a structure lies 0.12 eV (12% of HSE06's gap) below the earlier choice there, and 0.15 eV above it in the first supercell. It takes that one's place in both cells. A structure that was replaced didn't go on to the hybrids, in which it could be the lower.", "Only its likeliest places and some random ones were calculated, so a lower one may have been missed.", "Only the nearest neighbours are listed, so longer bonds may be left out.", "Every value leaves out spin–orbit coupling, which in r²SCAN+rVV10 hardly changes the host's gap.", "The host was relaxed with its symmetry kept. On a coarser k-mesh that both codes took, VASP's gap with the supercell's PAW files differs from our DFT code's in HSE06 by −0.013 eV (−1.2%), and in DD-RSH-CAM by +0.009 eV (+0.9%).", "DD-RSH-CAM's share of exact exchange comes from the electronic permittivity in r²SCAN, and wasn't made self-consistent. Fitted to the screening in the random-phase approximation on r²SCAN's bands, its inverse range is 1.22 Å⁻¹.", "The search can still miss a lower structure. In 91 settled defects of a random sample, twelve further random starting structures at each charge that they held lowered the least energy at some Fermi level by over 0.1 eV in 11, in r²SCAN's first supercell. The median of those falls was 0.4 eV (17% of the gap), and the largest 1.9 eV. Counting unstable charges too, 27 of 424 states fell by over 0.1 eV. This record's values include no such further random structures.", "At a charge of +1, the stage with random starts replaced the search's earlier state, for a gain of under 0.5 eV. That earlier state may not have gone on to any larger supercell or hybrid, where it could be the lower. ", "To scale any error here, 0.1 eV is 9.4% of this crystal's gap in HSE06. The tests and other runs of ours that the methods' notes cite mostly used earlier builds of the programs."], "on r²SCAN+rVV10": ["Aligned by the mean electrostatic potential, HSE06's valence-band top lies 0.15 eV below r²SCAN+rVV10's, and its conduction-band bottom 0.17 eV above r²SCAN+rVV10's, whose gap is 0.74 eV with the supercell's settings. Unless it is said below, a deep level stays put while those edges move, so its depth changes by that edge's shift.", "With r²SCAN+rVV10, VASP also relaxed the states that are stable or nearly so in a larger supercell, of 100 atoms whose images lie 13.7 Å apart, and corrected them likewise. That changed their energies by −0.01 eV at +1, −0.08 eV at 0 and −0.09 eV at −1. In that cell they and the perfect crystal were last relaxed with four k-points in place of one, which by itself changed their energies by up to 0.05 eV. The results include those changes, while the structures and the relaxation that follows a capture are the first cell's. Any other charge takes the change of the nearest one that was repeated, or of that one's earlier structure where the larger cell chose another. Counting from the valence-band top, and with the structures that the larger cell chose, the first cell alone gave (+1/−1) at 0.69 eV.", "The level (+1/−1) takes more than one electron at once (negative U), and there the charge 0 lies 0.25 eV higher.", "At a charge of +1, it has 1 Se at 1.49 Å. At a charge of −1, it has 1 Se at 1.48 Å.", "At a charge of 0 the defect can capture an electron from the conduction-band bottom, which frees 0.66 eV. The atoms then move, by 4.2 amu^½ Å in mass-weighted distance, and give 0.35 eV to phonons, so the emission peaks at 0.31 eV. Of that relaxation, 0.06 eV is the correction for the cell's size, mostly for the ions' polarisation beyond it. The motion and its forces are only those within the cell. The two states' parabolas cross 0.07 eV up, which is the classical barrier to capture without light. Any error in HSE06's gap passes into these energies. This capture is at the level (0/−1), 0.40 eV above the valence-band top and 0.66 eV below the conduction-band bottom. That isn't among the levels above, since the state at a charge of 0 misses being stable by 0.25 eV where it comes nearest. In that state, with one unpaired electron and 54% of the atoms' spin on one As and one Se, it has 1 Se at 1.50 Å, and one As atom has moved 0.7 Å away from it. With the atoms held, the captured electron's level lies near its band as the supercell's own run has that, which needn't be at the edge from which these energies count. So it may be mixed with that band's states, which would weaken the forces, and the phonons' energy, the Huang–Rhys factor and any emission's width aren't settled. By these energies so much of what the capture frees goes to phonons that it would hardly give light, so its peak is only for information. In our tests of an earlier version of this method in GaN, emission peaks were 0.15 to 0.9 eV too low, or 4 to 26% of its gap.", "H is bonded at −1 as it is at +1, so it isn't a hydride there, and the two electrons are on the host.", "H₂ is taken as no richer than at 1000 K and 1 bar, and all else is at 0 K.", "The chemical potentials rest on energies at 0 K in r²SCAN+rVV10, by our DFT code, of the elements, the host and any competing phases, each relaxed within its symmetry and searched for lower magnetic states in small cells. Those phases were picked from lists of known and predicted crystals by earlier calculations and learned potentials' estimates, so one may have been missed. Unmeasured cells that seem to be only the host with a little of the guest weren't counted."], "on HSE06": ["Our DFT code then relaxed the perfect cell and four of the defect's structures in HSE06, on the same lattice but without dispersion forces. The perfect cell's atoms moved by up to 0.03 Å, which gained 0.09 eV, and the defect's structures were given the same moves beforehand. The valence-band top and the gap of 1.02 eV are HSE06's by our DFT code for the crystal's own cell, whose atoms were relaxed likewise, but on a k-mesh and with its symmetry kept. That narrowed the gap by 0.04 eV.", "At each structure's end our DFT code searched for a lower electronic state, with the net spin free. The atoms were held in that search, so it can miss a state that is lower only once they have moved. For the states that count it found none more than 0.03 eV lower.", "With r²SCAN+rVV10, VASP also relaxed the states that are stable or nearly so in a larger supercell, of 100 atoms whose images lie 13.7 Å apart, and corrected them likewise. That changed their energies by −0.01 eV at +1, −0.08 eV at 0 and −0.09 eV at −1. In that cell they and the perfect crystal were last relaxed with four k-points in place of one, which by itself changed their energies by up to 0.05 eV. HSE06 wasn't run in that cell, and its energies at those charges are given the same changes. Any other charge takes the change of the nearest one that was repeated, or of that one's earlier structure where the larger cell chose another.", "As the Fermi level rises through the gap, the defect's charge goes from +1 to −1. (+1/−1) lies 0.74 eV above the valence-band top and 0.28 eV below the conduction-band bottom. It takes more than one electron at once (negative U), and there the charge 0 lies 0.28 eV higher by a hydrogen-like estimate.", "Counting from the valence-band top, the study from r²SCAN+rVV10's energies, in HSE06's gap of 1.06 eV on r²SCAN's structure, has (+1/−1) at 0.65 eV.", "At a charge of +1, it has 1 Se at 1.47 Å. At a charge of −1, it has 1 Se at 1.50 Å.", "The defect's own relaxation in HSE06 gained 0.05 eV at +1, 0.02 eV at 0 and 0.04 eV at −1.", "From H₂ gas at 1000 K and 1 bar, whatever else that would form, H⁺ costs 0.61 eV with the Fermi level at the valence-band top."], "on DD-RSH-CAM": ["Our DFT code then relaxed the perfect cell and four of the defect's structures in DD-RSH-CAM, on the same lattice but without dispersion forces. The perfect cell's atoms moved by up to 0.02 Å, which gained 0.05 eV, and the defect's structures were given the same moves beforehand. The valence-band top and the gap of 0.94 eV are DD-RSH-CAM's by our DFT code for the crystal's own cell, whose atoms were relaxed likewise, but on a k-mesh and with its symmetry kept. That narrowed the gap by 0.02 eV. DD-RSH-CAM's share of exact exchange falls from 100% at short range to 6% at long range, which is the inverse of the crystal's electronic permittivity, and is half way between at 0.4 Å.", "At each structure's end our DFT code searched for a lower electronic state, with the net spin free. The atoms were held in that search, so it can miss a state that is lower only once they have moved. For the states that count it found none more than 0.03 eV lower.", "With r²SCAN+rVV10, VASP also relaxed the states that are stable or nearly so in a larger supercell, of 100 atoms whose images lie 13.7 Å apart, and corrected them likewise. That changed their energies by −0.01 eV at +1, −0.08 eV at 0 and −0.09 eV at −1. In that cell they and the perfect crystal were last relaxed with four k-points in place of one, which by itself changed their energies by up to 0.05 eV. DD-RSH-CAM wasn't run in that cell, and its energies at those charges are given the same changes. Any other charge takes the change of the nearest one that was repeated, or of that one's earlier structure where the larger cell chose another.", "As the Fermi level rises through the gap, the defect's charge goes from +1 to −1. (+1/−1) lies 0.66 eV above the valence-band top and 0.27 eV below the conduction-band bottom. It takes more than one electron at once (negative U), and there the charge 0 lies 0.27 eV higher by a hydrogen-like estimate.", "Counting from the valence-band top, the study from r²SCAN+rVV10's energies, in HSE06's gap of 1.1 eV, has (+1/−1) at 0.65 eV. That puts (+1/−1) 0.41 eV below HSE06's conduction-band bottom.", "At a charge of +1, it has 1 Se at 1.46 Å. At a charge of −1, it has 1 Se at 1.48 Å, and one As atom has moved 0.7 Å away from it.", "The defect's own relaxation in DD-RSH-CAM gained 0.03 eV at +1, 0.02 eV at 0 and 0.03 eV at −1.", "From H₂ gas at 1000 K and 1 bar, whatever else that would form, H⁺ costs 0.71 eV with the Fermi level at the valence-band top."]}, "run_times": ["HSE06 single point, with a search for lower states, in our DFT code (50 atoms): 514 s on 8 vCPUs (Intel Xeon).", "HSE06 relaxation, with a search for lower states, in our DFT code, 5 runs (50 to 51 atoms): 443 to 1,432 s each on 8 vCPUs (AMD EPYC, Intel Xeon).", "HSE06 band edges of the host in our DFT code, 2 runs (10 atoms): 150 to 158 s each on 16 vCPUs (Intel Xeon).", "HSE06 relaxation of the host's own cell in our DFT code (10 atoms): 69 s on 8 vCPUs (AMD EPYC).", "DD-RSH-CAM single point, with a search for lower states, in our DFT code (50 atoms): 748 s on 8 vCPUs (Intel Xeon).", "DD-RSH-CAM relaxation, with a search for lower states, in our DFT code, 5 runs (50 to 51 atoms): 660 to 2,807 s each on 8 vCPUs (AMD EPYC, Intel Xeon).", "DD-RSH-CAM band edges of the host in our DFT code, 2 runs (10 atoms): 72 to 208 s each on 16 vCPUs (AMD EPYC, Intel Xeon).", "DD-RSH-CAM relaxation of the host's own cell in our DFT code (10 atoms): 66 s on 8 vCPUs (AMD EPYC).", "HSE06 single point of a reference in our DFT code (2 atoms): 5 s on 8 vCPUs (AMD EPYC).", "DD-RSH-CAM single point of a reference in our DFT code (2 atoms): 20 s on 8 vCPUs (Intel Xeon).", "r²SCAN+rVV10 single point, with a search for lower states, in our DFT code, 3 runs (50 to 51 atoms): 50 to 119 s each on 8 vCPUs (AMD EPYC, Intel Xeon).", "r²SCAN+rVV10 single point of a reference in our DFT code (2 atoms): 4 s on 8 vCPUs (AMD EPYC)."]}